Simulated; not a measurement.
{"film": "amorphous In–Ga–Zn oxide (In:Ga:Zn = 4:1:1)", "defect": "an oxygen vacancy", "method": "Plane-wave PAW DFT in VASP 6.6.1, with the potentials In_d, Ga_d_GW, Zn, O and H, at 450 eV, in a periodic amorphous cell of about 72 metal atoms, made self-consistent at the one k-point (¼, ¼, ¼). Each run begins with a rough one in PBEsol, which in a charged cell gives a BRMIX warning, as it starts from neutral atoms. Every run is a single point at a structure that r²SCAN relaxed in our DFT code, in a cell that a learned potential had quenched. A defect's structure is a minimum from a search about one site. It needn't be the lowest there, nor its charge the stable one. The cell has one defect for about 100 O, and a uniform background cancels any charge. Its O are matched to the perfect film's by the least movement, which also names any vacant site, and a distance from the defect is from the nearest of that site and its H. r²SCAN and LAK are meta-GGAs, and HSE06 is a screened hybrid. A quadrupole coupling, as NMR sees it, is C_Q = eQV_zz/h, where V_zz is the largest principal value in size of the electric field gradient at the nucleus, with the atoms at rest and no spin. η is that tensor's asymmetry, from 0 to 1, and near 1 the sign of C_Q means little. Q is 2.85783 for ²H, −25.58 for ¹⁷O, 772 for ¹¹⁵In, 107 for ⁷¹Ga and 122 for ⁶⁷Zn, in mb (Pyykkö, Mol. Phys. 116, 1328, 2018), the last good to 8%. The cores are frozen, so their polarisation is left out. The atoms described are any H, any hydroxyl's O, the nearest metal to any H on metal and, where electrons are trapped, the nearby metal or pair of metals whose spheres gain most s electrons in r²SCAN. Beside an H, those must also match the metals that hold the electrons in our DFT code. If that leaves no O or no metal, the most changed one is added, which is that within 4 Å whose 1s level the defect moves most, up or down. In, Ga and Zn count as bonded to O within 2.65, 2.35 and 2.5 Å, and to H within 2.45, 2.2 and 2.25, and H to O within 1.3.", "film's_making": "The film is modelled by 7 cubic, periodic and stoichiometric cells of 174 atoms, with no surface and no hydrogen of their own. A learned potential cooled each from a melt, at 10 K/ps from 1,900 to 700 K, at no pressure. 1 more of this film's cells was dropped for beginning to crystallise. r²SCAN relaxed the cells to zero pressure, though a cube keeps a shear stress of about 1 GPa, and aged them: it put a vacancy (neutral, and +2) or a proton at each O, or a hydride beside each metal atom, relaxed, undid that and relaxed again, and kept any form that was over 0.04 eV lower with no O–O or metal–metal bond. A wider search can still find lower ones. A sputtered or ALD film isn't made so, and its structure may differ.", "known_errors": "Against PySCF's r²SCAN with all electrons in 11 small molecules, the gradients at In, Ga and Zn were on average 10 to 12% too small with the usual potentials, and 2 to 4% with semicore ones, which free the next s and p shells. With either they were about 4% too small at O, and 3% too large at H. In four cells of amorphous InGaZnO₄, semicore potentials raised In's by 10%, Ga's by 9% and Zn's by 4%. No value here is corrected for that. In five defects' cells with the usual potentials, a cutoff of 600 eV or four k-points moved an element's in r²SCAN by under 1% on average. No larger cell was tried, and no second code has repeated a film.", "lab_check": "Against seven measured couplings of Zn, Ga and O in crystalline oxides and hydroxides, r²SCAN's median miss was 20%, which misses our bar of 15%, LAK's 20% and HSE06's 18%. r²SCAN's were 20 to 26% too small at three Ga, 43% at the one Zn, and up to 17% too large at three O. With semicore potentials, which we tried afterwards, its median miss was 18%. We found none at In or H, or in a film.", "series": "Quadrupole couplings: oxygen vacancies in amorphous In–Ga–Zn oxide (In:Ga:Zn = 4:1:1)", "cell": {"name": "cell 5, site 165", "atoms_with_no_defect": "In48 Ga12 Zn12 O102", "side_Å": 13.17, "film's_density_g/cm³": 6.37}, "charge": "+2", "metals_about_the_vacant_site_in_the_perfect_film": "In2Zn", "atoms_within_4_Å_of_the_defect_or_described_below,_by_their_numbers_in_this_cell,_xyz_in_Å": "the vacant site: 0.00 0.00 0.00; O 137: 2.16 0.68 -0.27; In 8: -2.23 -0.50 0.32; Zn 65: 1.26 0.67 -1.94; In 6: 2.24 -1.14 0.80; O 131: 0.79 -0.94 2.36; O 80: -1.92 0.97 1.88; Zn 63: -0.09 0.77 2.76; O 155: 0.47 2.40 -1.64; O 107: -1.61 -2.25 1.16; O 105: -2.69 1.07 -0.91; O 83: 1.47 -2.70 -0.28; In 39: 1.62 2.67 0.28; O 92: 1.02 -0.71 -3.10; Zn 69: -1.50 2.30 -1.98; O 150: 1.11 2.29 2.40; O 102: -2.97 -1.67 -1.45; In 26: -0.26 -3.75 0.45", "about_this_form": ["A wider search in r²SCAN has since found a lower form at this site and charge."], "nuclei": [{"nucleus": "¹⁷O of atom 137", "is": "the most changed O within 4 Å", "neighbours_(and_how_many_O_each_metal_has)": "Zn at 1.90 Å (3 O), In at 2.11 Å (5 O), In at 2.14 Å (6 O), In at 2.46 Å (6 O)", "from_the_defect_Å": 2.28, "in_the_perfect_film": "Zn at 2.00 Å (4 O), In at 2.14 Å (6 O), In at 2.18 Å (6 O), In at 2.18 Å (5 O)", "moved_from_there_Å": 0.42, "in_the_perfect_film_in_r²SCAN": {"C_Q_MHz": 1.61, "η": 0.3}, "C_Q_MHz": {"r²SCAN": 1.74, "LAK": -1.52, "HSE06": -1.91}, "η": {"r²SCAN": 0.97, "LAK": 0.96, "HSE06": 1.0}}, {"nucleus": "⁶⁷Zn of atom 65", "is": "the most changed metal within 4 Å", "neighbours": "O at 1.82, 1.90 and 1.92 Å; nearest metal In at 3.01 Å", "from_the_defect_Å": 2.4, "in_the_perfect_film": "O at 1.88, 1.98, 1.99 and 2.00 Å; nearest metal In at 2.92 Å", "moved_from_there_Å": 0.44, "in_the_perfect_film_in_r²SCAN": {"C_Q_MHz": -19.8, "η": 0.55}, "C_Q_MHz": {"r²SCAN": 52.3, "LAK": 53.2, "HSE06": 53.5}, "η": {"r²SCAN": 0.44, "LAK": 0.42, "HSE06": 0.48}}], "other_atoms_within_4_Å": {"columns": "the atom (and its neighbours), its distance from the defect in Å, C_Q in MHz in the perfect film in r²SCAN, the same here in r²SCAN, LAK and HSE06, and η here in r²SCAN", "rows": ["In 8 (5 O, was 6 O) 2.30 231 385 379 407 0.95", "In 6 (5 O) 2.64 -164 -292 -290 -310 0.57", "O 131 (InGaZn) 2.66 4.03 5.11 4.77 5.34 0.47", "O 80 (In3Zn) 2.86 -1.63 -1.72 -1.61 -1.84 0.62", "Zn 63 (4 O) 2.87 8.7 10.6 11.0 10.9 0.20", "O 155 (InZn3) 2.94 -1.79 -0.90 -0.81 -0.97 0.71", "O 107 (In3) 3.00 5.41 6.34 5.95 6.62 0.20", "O 105 (In2Zn, was In3Zn2) 3.03 -1.86 -2.84 -2.67 -2.98 0.66", "O 83 (In2Ga) 3.09 5.29 4.85 4.46 5.10 0.56", "In 39 (6 O) 3.14 153 132 130 141 0.47", "O 92 (In2Zn) 3.34 6.16 6.00 5.47 6.26 0.50", "Zn 69 (5 O) 3.39 8.3 9.3 9.5 9.8 0.81", "O 150 (In3Zn) 3.49 -0.91 -0.88 -0.86 -0.89 0.80", "O 102 (In4) 3.70 -1.33 -1.39 -1.34 -1.46 0.66", "In 26 (6 O, was 5 O) 3.78 206 -234 -233 -244 0.63"]}, "run_times": ["r²SCAN ground state, with core levels and field gradients, in VASP, 2 runs (173 to 174 atoms): 583 to 978 s each on 16 vCPUs (AMD EPYC).", "LAK ground state, with core levels and field gradients, in VASP (173 atoms): 1,148 s on 16 vCPUs (Intel Xeon).", "HSE06 ground state, with core levels and field gradients, in VASP (173 atoms): 3,483 s on 16 vCPUs (AMD EPYC)."]}